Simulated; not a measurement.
{"material": "amorphous Ta₀.₉Al₀.₁O₁.₇₅N₀.₄₄ on Si", "family": "amorphous insulators on silicon, germanium and other cubic channels", "design": {"channel": "Si", "host": "Ta", "guest": "Al", "share": 0.1, "nitrogen": 0.2}, "what": "one cell of amorphous Ta₀.₉Al₀.₁O₁.₇₅N₀.₄₄", "formula": "Al3Ta29N14O56", "method": "Quenched from the melt with the learned potential PET-MAD, which also gave the vibrations, and relaxed with its cell in r²SCAN (our DFT code). The gap with vibrations is from one snapshot, so its difference from the gap at rest is noisy. A gap is at Γ. It passes over one filled level for every 20 anions, and up to as many empty ones that are spread over fewer than ten atoms. The optical permittivity is from r²SCAN in VASP.", "check_against_measurements": {"summary": "This method failed its check, against internal photoemission from one group on 12 channels and photoemission from seven groups on silicon. Between channels, a change in the insulator's conduction edge over the channel's valence edge was 0.68 eV off (root mean square), where 0.5 was allowed and predicting no change gives 0.70. A change of insulator was 0.69 eV off for electrons, against 0.64, and 0.87 for holes, against 0.92. Without silica, both were about twice as far off as predicting no change. Against internal photoemission, the conduction edges of insulators other than silica lay 0.5 eV too low on silicon, on average, and 0.5 eV too high on germanium. Barriers for holes were 0.7 eV too high on average, and Al₂O₃'s and HfO₂'s on silicon 0.9 to 2.3 eV too high. Nine of the alloy channels weren't compared, SiGe among them. The channel's gap, which the barrier for electrons subtracts, is unchecked, as are the density, the permittivity and the bonds.", "properties": {}}, "caveats": ["By our own rule, a cell is partly crystallised if its cations' strongest Bragg peak is over half a perfect crystal's. Glassy ones have 0.15 to 0.4 of it, and some lie between.", "The hybrid's gaps of these glasses can miss those of real films by about 2 eV either way. Silica's is 9.9 eV against a measured 8.9 (Afanas'ev and Stesmans, 2000)."], "quench_ps": 13.8, "partly_crystallised": false, "density_g_cm3": 7.438, "optical_permittivity_zz": 4.654, "gap_ev": {"r2scan": 3.198, "hse06": 4.045, "dielectric_dependent_pbe0": 4.519, "dielectric_dependent_pbe0_with_vibrations": 4.297}, "cations": {"Al": {"anions_around": 5.0, "median_bond_angstrom": 1.896}, "Ta": {"anions_around": 5.724, "median_bond_angstrom": 1.99}}, "largest_force_left_ev_angstrom": 0.02, "structure_from_learned_potential": {"lattice_angstrom": [[11.368, 0.0, 0.0], [0.0, 11.368, 0.0], [0.0, 0.0, 11.368]], "sites_fractional": [["O", 0.2381, 0.5299, 0.4597], ["O", 0.2953, 0.246, 0.3072], ["O", 0.2523, 0.1896, 0.8009], ["N", 0.1535, 0.5893, 0.691], ["Ta", 0.8965, 0.0479, 0.7845], ["O", 0.2725, 0.7701, 0.5529], ["N", 0.982, 0.1949, 0.8652], ["O", 0.8726, 0.8947, 0.4712], ["O", 0.5277, 0.3839, 0.4987], ["Ta", 0.8163, 0.5338, 0.214], ["Al", 0.4044, 0.2017, 0.8397], ["Ta", 0.3028, 0.6859, 0.7056], ["O", 0.7466, 0.842, 0.0239], ["O", 0.1558, 0.256, 0.5617], ["Ta", 0.383, 0.9107, 0.813], ["O", 0.3273, 0.9835, 0.9632], ["O", 0.0563, 0.1217, 0.311], ["Ta", 0.3396, 0.298, 0.1366], ["O", 0.5916, 0.5224, 0.7195], ["O", 0.4893, 0.8489, 0.1568], ["O", 0.6718, 0.0768, 0.0942], ["O", 0.6087, 0.2258, 0.3182], ["O", 0.494, 0.2809, 0.7344], ["O", 0.6739, 0.7659, 0.462], ["Ta", 0.6812, 0.328, 0.4323], ["O", 0.8363, 0.2648, 0.3734], ["Ta", 0.9111, 0.7675, 0.9913], ["Ta", 0.4733, 0.4293, 0.6444], ["O", 0.8917, 0.5117, 0.7688], ["N", 0.7005, 0.4702, 0.3288], ["O", 0.9982, 0.4653, 0.5332], ["O", 0.6865, 0.4766, 0.111], ["N", 0.9367, 0.4146, 0.177], ["N", 0.6481, 0.6351, 0.9312], ["Ta", 0.1745, 0.7555, 0.2113], ["Ta", 0.3585, 0.9496, 0.1187], ["O", 0.2544, 0.7948, 0.8237], ["Al", 0.7415, 0.5141, 0.971], ["Ta", 0.595, 0.0973, 0.6583], ["Ta", 0.5768, 0.0903, 0.2315], ["O", 0.0282, 0.7824, 0.0984], ["O", 0.282, 0.7082, 0.3161], ["Ta", 0.9156, 0.8281, 0.3304], ["N", 0.3927, 0.593, 0.8335], ["O", 0.8532, 0.6106, 0.0466], ["Ta", 0.8669, 0.5207, 0.6074], ["Ta", 0.1776, 0.1884, 0.4003], ["Ta", 0.8311, 0.025, 0.0854], ["Ta", 0.3374, 0.6077, 0.9948], ["O", 0.4672, 0.0499, 0.5581], ["N", 0.9791, 0.7104, 0.8559], ["O", 0.8761, 0.9027, 0.709], ["O", 0.3928, 0.2503, 0.9877], ["O", 0.2441, 0.0349, 0.4506], ["N", 0.4168, 0.0981, 0.175], ["O", 0.1568, 0.2991, 0.1302], ["O", 0.4777, 0.6107, 0.3577], ["O", 0.7844, 0.3689, 0.9325], ["N", 0.6493, 0.69, 0.212], ["N", 0.2957, 0.4589, 0.0769], ["O", 0.2897, 0.9759, 0.6876], ["O", 0.8802, 0.6667, 0.2952], ["Ta", 0.1074, 0.219, 0.7374], ["Ta", 0.1669, 0.448, 0.5764], ["O", 0.7542, 0.4141, 0.5638], ["Ta", 0.3442, 0.9355, 0.5344], ["N", 0.8739, 0.9389, 0.2126], ["O", 0.4966, 0.8067, 0.9265], ["O", 0.0127, 0.0931, 0.6686], ["O", 0.7472, 0.1072, 0.7695], ["O", 0.0863, 0.3814, 0.7405], ["O", 0.4101, 0.5932, 0.5897], ["O", 0.4352, 0.8374, 0.4241], ["O", 0.1622, 0.5809, 0.9571], ["O", 0.6942, 0.738, 0.7152], ["O", 0.283, 0.7484, 0.0722], ["O", 0.4662, 0.3872, 0.2054], ["O", 0.0819, 0.3323, 0.3631], ["O", 0.6626, 0.2012, 0.5545], ["O", 0.6652, 0.9564, 0.6166], ["Ta", 0.1243, 0.4646, 0.095], ["Ta", 0.606, 0.7511, 0.052], ["O", 0.9119, 0.963, 0.9419], ["N", 0.6232, 0.9603, 0.319], ["O", 0.4772, 0.6049, 0.0906], ["N", 0.456, 0.8013, 0.7059], ["Ta", 0.9613, 0.2651, 0.2704], ["O", 0.0218, 0.4289, 0.9569], ["Ta", 0.5546, 0.5307, 0.2361], ["Ta", 0.5582, 0.6747, 0.7898], ["Ta", 0.5764, 0.8028, 0.3371], ["Al", 0.3459, 0.6521, 0.4479], ["N", 0.9024, 0.1793, 0.1137], ["O", 0.3096, 0.3974, 0.6516], ["O", 0.2203, 0.9255, 0.1996], ["O", 0.4829, 0.0652, 0.8008], ["Ta", 0.0508, 0.563, 0.8255], ["O", 0.0751, 0.8174, 0.3396], ["O", 0.8621, 0.6766, 0.565], ["Ta", 0.9195, 0.2955, 0.9847], ["Ta", 0.7713, 0.8254, 0.5963], ["O", 0.1145, 0.5913, 0.1971]]}, "structure_after_r2scan": {"lattice_angstrom": [[11.434, 0.116, 0.269], [0.116, 10.923, 0.0], [0.269, 0.0, 11.484]], "sites_fractional": [["O", 0.2345, 0.5342, 0.465], ["O", 0.2931, 0.2544, 0.3088], ["O", 0.2503, 0.1865, 0.8009], ["N", 0.1523, 0.5852, 0.6937], ["Ta", 0.8925, 0.0536, 0.7996], ["O", 0.2668, 0.7726, 0.5649], ["N", 0.9867, 0.1885, 0.8753], ["O", 0.8783, 0.9247, 0.4934], ["O", 0.5284, 0.3854, 0.5052], ["Ta", 0.8163, 0.5328, 0.1981], ["Al", 0.3966, 0.1908, 0.8411], ["Ta", 0.2976, 0.6715, 0.698], ["O", 0.7506, 0.8459, 0.0314], ["O", 0.1518, 0.248, 0.5647], ["Ta", 0.3872, 0.9, 0.8134], ["O", 0.3099, 0.9922, 0.9568], ["O", 0.0658, 0.1167, 0.313], ["Ta", 0.3389, 0.2973, 0.1301], ["O", 0.5996, 0.4963, 0.7178], ["O", 0.5029, 0.8849, 0.0942], ["O", 0.6724, 0.0887, 0.1091], ["O", 0.5988, 0.2157, 0.3366], ["O", 0.4908, 0.2644, 0.7311], ["O", 0.7138, 0.783, 0.4391], ["Ta", 0.6784, 0.334, 0.4291], ["O", 0.8343, 0.2579, 0.3778], ["Ta", 0.9226, 0.7786, 0.9897], ["Ta", 0.4624, 0.428, 0.6513], ["O", 0.8713, 0.5255, 0.7904], ["N", 0.6911, 0.4597, 0.3032], ["O", 0.9843, 0.4764, 0.5696], ["O", 0.6877, 0.4975, 0.0878], ["N", 0.9383, 0.4063, 0.1721], ["N", 0.6651, 0.6515, 0.9044], ["Ta", 0.1674, 0.7676, 0.2204], ["Ta", 0.3484, 0.9564, 0.1049], ["O", 0.2671, 0.7684, 0.837], ["Al", 0.7657, 0.5241, 0.9394], ["Ta", 0.5991, 0.1105, 0.6699], ["Ta", 0.5554, 0.0952, 0.2325], ["O", 0.0365, 0.7962, 0.0912], ["O", 0.2756, 0.7198, 0.3213], ["Ta", 0.889, 0.819, 0.3594], ["N", 0.4023, 0.5682, 0.8111], ["O", 0.8648, 0.6127, 0.0367], ["Ta", 0.8417, 0.551, 0.6217], ["Ta", 0.1814, 0.1832, 0.4016], ["Ta", 0.8241, 0.0178, 0.1076], ["Ta", 0.3435, 0.6259, 0.9745], ["O", 0.4757, 0.0522, 0.5719], ["N", 0.9956, 0.7226, 0.852], ["O", 0.8618, 0.8917, 0.7406], ["O", 0.3891, 0.2564, 0.9782], ["O", 0.2639, 0.0341, 0.4571], ["N", 0.4049, 0.1129, 0.1609], ["O", 0.1639, 0.3018, 0.1289], ["O", 0.4794, 0.6099, 0.3427], ["O", 0.7937, 0.3592, 0.946], ["N", 0.6422, 0.7003, 0.2035], ["N", 0.3045, 0.4738, 0.0714], ["O", 0.2877, 0.9672, 0.6986], ["O", 0.8723, 0.6538, 0.2935], ["Ta", 0.1067, 0.2107, 0.7407], ["Ta", 0.1533, 0.4425, 0.572], ["O", 0.7559, 0.4484, 0.5343], ["Ta", 0.3595, 0.9341, 0.5476], ["N", 0.8466, 0.928, 0.2411], ["O", 0.4733, 0.7661, 0.9162], ["O", 0.0062, 0.0832, 0.6784], ["O", 0.7443, 0.1174, 0.7772], ["O", 0.0787, 0.3777, 0.7439], ["O", 0.4152, 0.5926, 0.5806], ["O", 0.4418, 0.8046, 0.4513], ["O", 0.1708, 0.5822, 0.946], ["O", 0.7091, 0.6892, 0.6688], ["O", 0.2885, 0.7604, 0.0772], ["O", 0.4737, 0.375, 0.1932], ["O", 0.0753, 0.3341, 0.3774], ["O", 0.6736, 0.2077, 0.5627], ["O", 0.6638, 0.9517, 0.6356], ["Ta", 0.1353, 0.4737, 0.0875], ["Ta", 0.6066, 0.7517, 0.0453], ["O", 0.9112, 0.9693, 0.9554], ["N", 0.5651, 0.948, 0.3102], ["O", 0.4833, 0.6091, 0.0747], ["N", 0.4697, 0.8027, 0.698], ["Ta", 0.9647, 0.2615, 0.2796], ["O", 0.0289, 0.4274, 0.9597], ["Ta", 0.5542, 0.5224, 0.2122], ["Ta", 0.562, 0.6607, 0.7762], ["Ta", 0.5825, 0.7823, 0.3495], ["Al", 0.3484, 0.6568, 0.4433], ["N", 0.9111, 0.1672, 0.1277], ["O", 0.3011, 0.3933, 0.6451], ["O", 0.2157, 0.9382, 0.2051], ["O", 0.4844, 0.0526, 0.8126], ["Ta", 0.0476, 0.5606, 0.8278], ["O", 0.0505, 0.8119, 0.3384], ["O", 0.8936, 0.6959, 0.5471], ["Ta", 0.9263, 0.293, 0.0027], ["Ta", 0.7875, 0.8389, 0.6084], ["O", 0.1128, 0.5974, 0.1955]]}, "run_times": ["r²SCAN and HSE06 on the channel's crystal in our DFT code (8 atoms): 26 s on 16 vCPUs (Intel Xeon).", "melt, quench and vibrations of the glass with PET-MAD, 6 runs (102 atoms): 2,300 to 2,448 s each on 4 vCPUs (AMD EPYC).", "r²SCAN relaxation of the glass in our DFT code, 6 runs (102 atoms): 252 to 1,337 s each on 16 vCPUs (AMD EPYC, Intel Xeon).", "levels of the glass in our DFT code, once with HSE06 and twice with dielectric-dependent PBE0, 6 runs (102 atoms): 304 to 1,390 s each on 16 vCPUs (AMD EPYC, Intel Xeon).", "melt and quench of the insulator on the channel with PET-MAD, 10 runs (220 atoms): 478 to 1,344 s each on 16 vCPUs (AMD EPYC, Intel Xeon).", "r²SCAN relaxation of the stack in our DFT code, 10 runs (220 atoms): 142 to 582 s each on 16 vCPUs (AMD EPYC, Intel Xeon)."]}